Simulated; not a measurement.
{"material": "amorphous Hf₀.₇La₀.₃O₁.₅₉N₀.₁₈ on GaN", "family": "amorphous insulators on GaN and silicon carbide", "design": {"channel": "GaN", "host": "Hf", "guest": "La", "share": 0.3, "nitrogen": 0.1}, "what": "one periodic stack of amorphous Hf₀.₇La₀.₃O₁.₅₉N₀.₁₈ and GaN(0001), with two interfaces", "formula": "Ga120Hf26La11H18N127O67", "method": "Quenched from the melt with the learned potential PET-MAD, and partly relaxed in r²SCAN with the channel's inner planes held. The barriers use this stack's line-up, HSE06 edges for the channel, and dielectric-dependent PBE0 edges for the vibrating glass. The channel is two mirrored halves, whose backs are capped with hydrogen and face each other across a gap.", "check_against_measurements": {"summary": "Barriers for holes were compared with 18 photoemission values from three groups, mostly of simple oxides on GaN. A change of insulator within one group's values was 0.63 eV off, against 1.03 eV for predicting no change, but among the metal oxides alone it was hardly better than predicting no change. Barriers for electrons failed the same check (1.6 eV off, no better than no change), and oxynitrides, the interface's own dipole and the other properties are unchecked.", "properties": {"barrier for holes": {"bar": "missed, with an error in a change of 0.63 eV, where 0.5 was allowed and predicting no change gives 1.03", "least_change_taken_as_resolved": "0.65 eV"}}, "failed": {"barrier for electrons": "an error in a change of 1.63 eV, against a bar of 0.50 and 1.60 for predicting no change"}}, "known_limit": "Against 12 measured cases on GaN and SiC, ten of this method's conduction edges were within about 0.8 eV, as often high as low. MgO's was about 3 eV too low, and that of an oxide of Al and Ti 1.5 eV too high. So a change in the barrier for electrons between insulators was no better than predicting none.", "caveats": ["By our own rule, a cell is partly crystallised if its cations' strongest Bragg peak is over half a perfect crystal's. Glassy ones have 0.15 to 0.4 of it, and some lie between.", "The hybrid's gaps of these glasses can miss those of real films by about 2 eV either way. Silica's is 9.9 eV against a measured 8.9 (Afanas'ev and Stesmans, 2000), and MgO's barriers on GaN are 2.3 eV for holes and 0.1 for electrons, against a measured 1.2 and 2.8 (Supardan and colleagues, 2019)."], "against_photoemission": "This very pair wasn't compared. In the check's HfO₂ on GaN, the barrier for holes is 0.31 eV above the median of 2 series of measurements (whose values span 1.3 eV). Nitrogen moves the valence edge, and this design may miss by another amount.", "quench_ps": 13.8, "partly_crystallised": false, "strongest_bragg_peak_of_the_cations": 0.234, "barriers_ev": {"electrons": 1.272, "holes": 0.668}, "r2scan_gap_at_one_k_point_ev": 2.389, "largest_force_left_ev_angstrom": 0.121, "structure_from_learned_potential": {"lattice_angstrom": [[9.567, 5.524, 0.0], [-9.567, 5.524, 0.0], [0.0, 0.0, 45.835]], "sites_fractional": [["Ga", 0.9895, 0.491, 0.6111], ["Ga", 0.1576, 0.8232, 0.6124], ["Ga", 0.0006, 0.0004, 0.6126], ["Ga", 0.1622, 0.3288, 0.6125], ["Ga", 0.3278, 0.6609, 0.6139], ["Ga", 0.3307, 0.1571, 0.6121], ["Ga", 0.4932, 0.4931, 0.6147], ["Ga", 0.6662, 0.8279, 0.6145], ["Ga", 0.4951, 0.993, 0.6122], ["Ga", 0.663, 0.3312, 0.6084], ["Ga", 0.8281, 0.6589, 0.611], ["Ga", 0.8312, 0.1623, 0.6052], ["N", 0.161, 0.6589, 0.5985], ["N", 0.3276, 0.9906, 0.5982], ["N", 0.1672, 0.1647, 0.5981], ["N", 0.3299, 0.4961, 0.599], ["N", 0.4983, 0.8281, 0.5995], ["N", 0.4927, 0.3281, 0.5977], ["N", 0.6598, 0.6593, 0.5989], ["N", 0.8297, 0.9945, 0.5982], ["N", 0.6629, 0.1608, 0.5978], ["N", 0.8286, 0.4957, 0.5959], ["N", 0.9947, 0.8293, 0.5984], ["N", 0.9981, 0.3276, 0.5971], ["Ga", 0.1669, 0.6662, 0.5559], ["Ga", 0.3322, 0.9988, 0.5556], ["Ga", 0.1671, 0.1667, 0.5557], ["Ga", 0.3336, 0.5, 0.5562], ["Ga", 0.4999, 0.832, 0.5564], ["Ga", 0.4978, 0.3334, 0.5554], ["Ga", 0.6651, 0.6652, 0.5561], ["Ga", 0.8328, 0.9971, 0.555], ["Ga", 0.6649, 0.1656, 0.5544], ["Ga", 0.8335, 0.5004, 0.5543], ["Ga", 0.9997, 0.8328, 0.5557], ["Ga", 0.0017, 0.3342, 0.5544], ["N", 0.0, 0.5, 0.5415], ["N", 0.1667, 0.8333, 0.5415], ["N", 0.0, 0.0, 0.5415], ["N", 0.1667, 0.3333, 0.5415], ["N", 0.3333, 0.6667, 0.5415], ["N", 0.3333, 0.1667, 0.5415], ["N", 0.5, 0.5, 0.5415], ["N", 0.6667, 0.8333, 0.5415], ["N", 0.5, 0.0, 0.5415], ["N", 0.6667, 0.3333, 0.5415], ["N", 0.8333, 0.6667, 0.5415], ["N", 0.8333, 0.1667, 0.5415], ["Ga", 0.0, 0.5, 0.4988], ["Ga", 0.1667, 0.8333, 0.4988], ["Ga", 0.0, 0.0, 0.4988], ["Ga", 0.1667, 0.3333, 0.4988], ["Ga", 0.3333, 0.6667, 0.4988], ["Ga", 0.3333, 0.1667, 0.4988], ["Ga", 0.5, 0.5, 0.4988], ["Ga", 0.6667, 0.8333, 0.4988], ["Ga", 0.5, 0.0, 0.4988], ["Ga", 0.6667, 0.3333, 0.4988], ["Ga", 0.8333, 0.6667, 0.4988], ["Ga", 0.8333, 0.1667, 0.4988], ["N", 0.1667, 0.6667, 0.4849], ["N", 0.3333, 1.0, 0.4849], ["N", 0.1667, 0.1667, 0.4849], ["N", 0.3333, 0.5, 0.4849], ["N", 0.5, 0.8333, 0.4849], ["N", 0.5, 0.3333, 0.4849], ["N", 0.6667, 0.6667, 0.4849], ["N", 0.8333, 1.0, 0.4849], ["N", 0.6667, 0.1667, 0.4849], ["N", 0.8333, 0.5, 0.4849], ["N", 0.0, 0.8333, 0.4849], ["N", 1.0, 0.3333, 0.4849], ["Ga", 0.1667, 0.6667, 0.4422], ["Ga", 0.3333, 1.0, 0.4422], ["Ga", 0.1667, 0.1667, 0.4422], ["Ga", 0.3333, 0.5, 0.4422], ["Ga", 0.5, 0.8333, 0.4422], ["Ga", 0.5, 0.3333, 0.4422], ["Ga", 0.6667, 0.6667, 0.4422], ["Ga", 0.8333, 1.0, 0.4422], ["Ga", 0.6667, 0.1667, 0.4422], ["Ga", 0.8333, 0.5, 0.4422], ["Ga", 0.0, 0.8333, 0.4422], ["Ga", 1.0, 0.3333, 0.4422], ["N", 0.0, 0.5, 0.4282], ["N", 0.1667, 0.8333, 0.4282], ["N", 0.0, 0.0, 0.4282], ["N", 0.1667, 0.3333, 0.4282], ["N", 0.3333, 0.6667, 0.4282], ["N", 0.3333, 0.1667, 0.4282], ["N", 0.5, 0.5, 0.4282], ["N", 0.6667, 0.8333, 0.4282], ["N", 0.5, 0.0, 0.4282], ["N", 0.6667, 0.3333, 0.4282], ["N", 0.8333, 0.6667, 0.4282], ["N", 0.8333, 0.1667, 0.4282], ["Ga", 0.0, 0.5, 0.3855], ["Ga", 0.1667, 0.8333, 0.3855], ["Ga", 0.0, 0.0, 0.3855], ["Ga", 0.1667, 0.3333, 0.3855], ["Ga", 0.3333, 0.6667, 0.3855], ["Ga", 0.3333, 0.1667, 0.3855], ["Ga", 0.5, 0.5, 0.3855], ["Ga", 0.6667, 0.8333, 0.3855], ["Ga", 0.5, 0.0, 0.3855], ["Ga", 0.6667, 0.3333, 0.3855], ["Ga", 0.8333, 0.6667, 0.3855], ["Ga", 0.8333, 0.1667, 0.3855], ["N", 0.1667, 0.6667, 0.3715], ["N", 0.3333, 1.0, 0.3715], ["N", 0.1667, 0.1667, 0.3715], ["N", 0.3333, 0.5, 0.3715], ["N", 0.5, 0.8333, 0.3715], ["N", 0.5, 0.3333, 0.3715], ["N", 0.6667, 0.6667, 0.3715], ["N", 0.8333, 1.0, 0.3715], ["N", 0.6667, 0.1667, 0.3715], ["N", 0.8333, 0.5, 0.3715], ["N", 0.0, 0.8333, 0.3715], ["N", 1.0, 0.3333, 0.3715], ["H", 0.3333, 1.0, 0.3493], ["H", 0.1667, 0.1667, 0.3493], ["H", 0.3333, 0.5, 0.3493], ["H", 0.5, 0.8333, 0.3493], ["H", 0.6667, 0.6667, 0.3493], ["H", 0.6667, 0.1667, 0.3493], ["H", 0.8333, 0.5, 0.3493], ["H", 0.0, 0.8333, 0.3493], ["H", 1.0, 0.3333, 0.3493], ["Ga", 0.9975, 0.4991, 0.0024], ["Ga", 0.1637, 0.8334, 0.9991], ["Ga", 0.9992, 0.9992, 0.9984], ["Ga", 0.1645, 0.3334, 0.9983], ["Ga", 0.3373, 0.6671, 0.999], ["Ga", 0.336, 0.1695, 0.9999], ["Ga", 0.5058, 0.5009, 0.9971], ["Ga", 0.6693, 0.8343, 0.0003], ["Ga", 0.493, 0.9946, 0.0036], ["Ga", 0.6674, 0.3283, 0.0008], ["Ga", 0.8317, 0.6641, 0.0031], ["Ga", 0.8352, 0.1654, 0.0027], ["N", 0.1684, 0.6675, 0.013], ["N", 0.3272, 0.999, 0.0144], ["N", 0.1674, 0.169, 0.0128], ["N", 0.3356, 0.4982, 0.0118], ["N", 0.501, 0.8309, 0.0146], ["N", 0.503, 0.3349, 0.0138], ["N", 0.665, 0.6656, 0.0145], ["N", 0.8353, 0.9995, 0.0145], ["N", 0.6646, 0.1614, 0.015], ["N", 0.8302, 0.4958, 0.0154], ["N", 0.9999, 0.8331, 0.0141], ["N", 0.0015, 0.3343, 0.0148], ["Ga", 0.1678, 0.6676, 0.0563], ["Ga", 0.3317, 0.0, 0.057], ["Ga", 0.1666, 0.1671, 0.0558], ["Ga", 0.334, 0.4995, 0.0554], ["Ga", 0.5004, 0.8323, 0.057], ["Ga", 0.5004, 0.3342, 0.0563], ["Ga", 0.6655, 0.666, 0.0568], ["Ga", 0.8339, 0.9993, 0.0568], ["Ga", 0.6667, 0.1665, 0.0574], ["Ga", 0.8325, 0.4991, 0.0575], ["Ga", 0.0007, 0.8343, 0.0566], ["Ga", 0.0011, 0.3335, 0.0571], ["N", 0.0, 0.5, 0.0706], ["N", 0.1667, 0.8333, 0.0706], ["N", 0.0, 0.0, 0.0706], ["N", 0.1667, 0.3333, 0.0706], ["N", 0.3333, 0.6667, 0.0706], ["N", 0.3333, 0.1667, 0.0706], ["N", 0.5, 0.5, 0.0706], ["N", 0.6667, 0.8333, 0.0706], ["N", 0.5, 0.0, 0.0706], ["N", 0.6667, 0.3333, 0.0706], ["N", 0.8333, 0.6667, 0.0706], ["N", 0.8333, 0.1667, 0.0706], ["Ga", 0.0, 0.5, 0.1133], ["Ga", 0.1667, 0.8333, 0.1133], ["Ga", 0.0, 0.0, 0.1133], ["Ga", 0.1667, 0.3333, 0.1133], ["Ga", 0.3333, 0.6667, 0.1133], ["Ga", 0.3333, 0.1667, 0.1133], ["Ga", 0.5, 0.5, 0.1133], ["Ga", 0.6667, 0.8333, 0.1133], ["Ga", 0.5, 0.0, 0.1133], ["Ga", 0.6667, 0.3333, 0.1133], ["Ga", 0.8333, 0.6667, 0.1133], ["Ga", 0.8333, 0.1667, 0.1133], ["N", 0.1667, 0.6667, 0.1273], ["N", 0.3333, 1.0, 0.1273], ["N", 0.1667, 0.1667, 0.1273], ["N", 0.3333, 0.5, 0.1273], ["N", 0.5, 0.8333, 0.1273], ["N", 0.5, 0.3333, 0.1273], ["N", 0.6667, 0.6667, 0.1273], ["N", 0.8333, 1.0, 0.1273], ["N", 0.6667, 0.1667, 0.1273], ["N", 0.8333, 0.5, 0.1273], ["N", 0.0, 0.8333, 0.1273], ["N", 1.0, 0.3333, 0.1273], ["Ga", 0.1667, 0.6667, 0.17], ["Ga", 0.3333, 1.0, 0.17], ["Ga", 0.1667, 0.1667, 0.17], ["Ga", 0.3333, 0.5, 0.17], ["Ga", 0.5, 0.8333, 0.17], ["Ga", 0.5, 0.3333, 0.17], ["Ga", 0.6667, 0.6667, 0.17], ["Ga", 0.8333, 1.0, 0.17], ["Ga", 0.6667, 0.1667, 0.17], ["Ga", 0.8333, 0.5, 0.17], ["Ga", 0.0, 0.8333, 0.17], ["Ga", 1.0, 0.3333, 0.17], ["N", 0.0, 0.5, 0.184], ["N", 0.1667, 0.8333, 0.184], ["N", 0.0, 0.0, 0.184], ["N", 0.1667, 0.3333, 0.184], ["N", 0.3333, 0.6667, 0.184], ["N", 0.3333, 0.1667, 0.184], ["N", 0.5, 0.5, 0.184], ["N", 0.6667, 0.8333, 0.184], ["N", 0.5, 0.0, 0.184], ["N", 0.6667, 0.3333, 0.184], ["N", 0.8333, 0.6667, 0.184], ["N", 0.8333, 0.1667, 0.184], ["Ga", 0.0, 0.5, 0.2267], ["Ga", 0.1667, 0.8333, 0.2267], ["Ga", 0.0, 0.0, 0.2267], ["Ga", 0.1667, 0.3333, 0.2267], ["Ga", 0.3333, 0.6667, 0.2267], ["Ga", 0.3333, 0.1667, 0.2267], ["Ga", 0.5, 0.5, 0.2267], ["Ga", 0.6667, 0.8333, 0.2267], ["Ga", 0.5, 0.0, 0.2267], ["Ga", 0.6667, 0.3333, 0.2267], ["Ga", 0.8333, 0.6667, 0.2267], ["Ga", 0.8333, 0.1667, 0.2267], ["N", 0.1667, 0.6667, 0.2406], ["N", 0.3333, 1.0, 0.2406], ["N", 0.1667, 0.1667, 0.2406], ["N", 0.3333, 0.5, 0.2406], ["N", 0.5, 0.8333, 0.2406], ["N", 0.5, 0.3333, 0.2406], ["N", 0.6667, 0.6667, 0.2406], ["N", 0.8333, 1.0, 0.2406], ["N", 0.6667, 0.1667, 0.2406], ["N", 0.8333, 0.5, 0.2406], ["N", 0.0, 0.8333, 0.2406], ["N", 1.0, 0.3333, 0.2406], ["H", 0.3333, 1.0, 0.2629], ["H", 0.1667, 0.1667, 0.2629], ["H", 0.3333, 0.5, 0.2629], ["H", 0.5, 0.8333, 0.2629], ["H", 0.6667, 0.6667, 0.2629], ["H", 0.6667, 0.1667, 0.2629], ["H", 0.8333, 0.5, 0.2629], ["H", 0.0, 0.8333, 0.2629], ["H", 1.0, 0.3333, 0.2629], ["O", 0.8149, 0.2114, 0.9092], ["O", 0.3372, 0.1221, 0.76], ["O", 0.6589, 0.4556, 0.8974], ["O", 0.2763, 0.7782, 0.7058], ["Hf", 0.6963, 0.6951, 0.9368], ["N", 0.535, 0.5098, 0.9551], ["Hf", 0.4956, 0.6873, 0.7724], ["La", 0.9947, 0.2034, 0.857], ["La", 0.3356, 0.5063, 0.9245], ["N", 0.6643, 0.3528, 0.7079], ["O", 0.3236, 0.6579, 0.6541], ["Hf", 0.6646, 0.4889, 0.6748], ["O", 0.1867, 0.9742, 0.7028], ["O", 0.0048, 0.0133, 0.6516], ["N", 0.8, 0.4727, 0.8434], ["La", 0.0991, 0.5678, 0.6819], ["Hf", 0.6626, 0.2603, 0.8214], ["O", 0.2256, 0.2976, 0.828], ["O", 0.2898, 0.9461, 0.9031], ["Hf", 0.9248, 0.1841, 0.7072], ["O", 0.0742, 0.3769, 0.717], ["Hf", 0.933, 0.2552, 0.7796], ["O", 0.3212, 0.9435, 0.8447], ["O", 0.9214, 0.4854, 0.9045], ["O", 0.097, 0.0525, 0.8758], ["O", 0.1414, 0.21, 0.766], ["Hf", 0.9776, 0.3472, 0.9361], ["O", 0.8231, 0.6351, 0.6512], ["O", 0.0478, 0.907, 0.7562], ["O", 0.9162, 0.119, 0.8096], ["Hf", 0.2951, 0.2119, 0.796], ["O", 0.5466, 0.2096, 0.8601], ["O", 0.0552, 0.708, 0.8653], ["N", 0.8186, 0.3467, 0.7898], ["La", 0.9351, 0.8407, 0.6807], ["O", 0.3741, 0.4602, 0.782], ["O", 0.1609, 0.0272, 0.8141], ["O", 0.1476, 0.8074, 0.6531], ["O", 0.8756, 0.7258, 0.9088], ["Hf", 0.4011, 0.8605, 0.8132], ["O", 0.9527, 0.4506, 0.649], ["O", 0.335, 0.712, 0.8878], ["O", 0.3655, 0.3093, 0.9073], ["O", 0.6407, 0.6372, 0.8533], ["O", 0.818, 0.1525, 0.7439], ["Hf", 0.8178, 0.6421, 0.8663], ["Hf", 0.6485, 0.1099, 0.9405], ["O", 0.3276, 0.1443, 0.6534], ["Hf", 0.7457, 0.3265, 0.8842], ["O", 0.4538, 0.85, 0.7688], ["Hf", 0.3124, 0.9316, 0.679], ["Hf", 0.3014, 0.2937, 0.6711], ["O", 0.7888, 0.1568, 0.6776], ["O", 0.973, 0.6387, 0.7205], ["O", 0.1005, 0.3888, 0.8988], ["La", 0.9059, 0.8895, 0.7933], ["La", 0.7661, 0.554, 0.7442], ["O", 0.6975, 0.6412, 0.7041], ["Hf", 0.3371, 0.8246, 0.9331], ["Hf", 0.2319, 0.4123, 0.7465], ["N", 0.1162, 0.4451, 0.7806], ["Hf", 0.6318, 0.1917, 0.6785], ["O", 0.9639, 0.4891, 0.9619], ["Hf", 0.4641, 0.0131, 0.878], ["Hf", 0.1271, 0.5823, 0.8805], ["O", 0.5643, 0.6835, 0.9049], ["Hf", 0.5053, 0.714, 0.8635], ["La", 0.1525, 0.7667, 0.7518], ["O", 0.3484, 0.5135, 0.8617], ["O", 0.1526, 0.6444, 0.9232], ["O", 0.2734, 0.2903, 0.7145], ["O", 0.8358, 0.1788, 0.9622], ["O", 0.9219, 0.8123, 0.8397], ["O", 0.4937, 0.2985, 0.8105], ["O", 0.6444, 0.3253, 0.6481], ["O", 0.0836, 0.4684, 0.8411], ["O", 0.6889, 0.8339, 0.9605], ["Hf", 0.1656, 0.0843, 0.734], ["O", 0.6546, 0.2903, 0.9606], ["O", 0.1611, 0.3252, 0.6531], ["La", 0.1707, 0.0626, 0.9267], ["O", 0.6801, 0.8204, 0.6542], ["O", 0.3905, 0.5998, 0.7341], ["O", 0.5693, 0.1898, 0.9111], ["O", 0.1918, 0.7229, 0.8045], ["La", 0.5063, 0.7006, 0.6838], ["La", 0.5573, 0.1184, 0.7523], ["N", 0.4798, 0.472, 0.6582], ["N", 0.4353, 0.69, 0.8159], ["O", 0.9816, 0.0463, 0.7132], ["O", 0.7857, 0.2233, 0.8514], ["O", 0.5457, 0.0718, 0.8024], ["O", 0.5346, 0.9077, 0.8518], ["O", 0.6896, 0.7321, 0.7701], ["O", 0.5338, 0.9419, 0.9128], ["O", 0.4915, 0.0094, 0.6525], ["O", 0.3565, 0.6845, 0.9587], ["Hf", 0.5221, 0.3345, 0.9352], ["O", 0.3583, 0.1902, 0.9596], ["La", 0.4679, 0.3848, 0.8598], ["Hf", 0.9678, 0.5357, 0.8111], ["Hf", 0.1285, 0.9209, 0.8521], ["O", 0.4713, 0.9807, 0.9633], ["O", 0.1415, 0.3505, 0.9575], ["O", 0.9299, 0.6513, 0.784], ["O", 0.4862, 0.0539, 0.7068], ["Hf", 0.2568, 0.4905, 0.817], ["Hf", 0.9791, 0.6536, 0.9363], ["O", 0.835, 0.6559, 0.9628], ["O", 0.1554, 0.8237, 0.9571], ["O", 0.0132, 0.0049, 0.9592]]}, "structure_after_r2scan": {"lattice_angstrom": [[9.567, 5.524, 0.0], [-9.567, 5.524, 0.0], [0.0, 0.0, 45.835]], "sites_fractional": [["Ga", 0.9925, 0.4936, 0.6114], ["Ga", 0.1612, 0.8271, 0.6128], ["Ga", 0.0016, 0.0002, 0.6123], ["Ga", 0.1638, 0.33, 0.6126], ["Ga", 0.3294, 0.6627, 0.6137], ["Ga", 0.3323, 0.1605, 0.6123], ["Ga", 0.4959, 0.4964, 0.6149], ["Ga", 0.6671, 0.8307, 0.6145], ["Ga", 0.498, 0.997, 0.6122], ["Ga", 0.6646, 0.3344, 0.6084], ["Ga", 0.8322, 0.6634, 0.6114], ["Ga", 0.8332, 0.1644, 0.6066], ["N", 0.163, 0.6618, 0.5985], ["N", 0.3302, 0.9944, 0.5983], ["N", 0.1684, 0.1661, 0.598], ["N", 0.3315, 0.4976, 0.599], ["N", 0.4993, 0.8309, 0.5993], ["N", 0.4944, 0.3308, 0.5977], ["N", 0.6629, 0.6623, 0.5991], ["N", 0.8313, 0.9968, 0.5982], ["N", 0.6657, 0.1646, 0.5979], ["N", 0.8312, 0.4987, 0.5962], ["N", 0.9982, 0.8309, 0.5981], ["N", 0.9997, 0.3294, 0.5974], ["Ga", 0.167, 0.6667, 0.556], ["Ga", 0.3323, 0.9992, 0.5558], ["Ga", 0.1673, 0.167, 0.5558], ["Ga", 0.3338, 0.5001, 0.5564], ["Ga", 0.4999, 0.8324, 0.5565], ["Ga", 0.4979, 0.3336, 0.5555], ["Ga", 0.6654, 0.6654, 0.5564], ["Ga", 0.8328, 0.9978, 0.5553], ["Ga", 0.6655, 0.1659, 0.5547], ["Ga", 0.8338, 0.5009, 0.5546], ["Ga", 0.0001, 0.8328, 0.5557], ["Ga", 0.0016, 0.3341, 0.5547], ["N", 0.0, 0.5, 0.5415], ["N", 0.1667, 0.8333, 0.5415], ["N", 0.0, 0.0, 0.5415], ["N", 0.1667, 0.3333, 0.5415], ["N", 0.3333, 0.6667, 0.5415], ["N", 0.3333, 0.1667, 0.5415], ["N", 0.5, 0.5, 0.5415], ["N", 0.6667, 0.8333, 0.5415], ["N", 0.5, 0.0, 0.5415], ["N", 0.6667, 0.3333, 0.5415], ["N", 0.8333, 0.6667, 0.5415], ["N", 0.8333, 0.1667, 0.5415], ["Ga", 0.0, 0.5, 0.4988], ["Ga", 0.1667, 0.8333, 0.4988], ["Ga", 0.0, 0.0, 0.4988], ["Ga", 0.1667, 0.3333, 0.4988], ["Ga", 0.3333, 0.6667, 0.4988], ["Ga", 0.3333, 0.1667, 0.4988], ["Ga", 0.5, 0.5, 0.4988], ["Ga", 0.6667, 0.8333, 0.4988], ["Ga", 0.5, 0.0, 0.4988], ["Ga", 0.6667, 0.3333, 0.4988], ["Ga", 0.8333, 0.6667, 0.4988], ["Ga", 0.8333, 0.1667, 0.4988], ["N", 0.1667, 0.6667, 0.4849], ["N", 0.3333, 1.0, 0.4849], ["N", 0.1667, 0.1667, 0.4849], ["N", 0.3333, 0.5, 0.4849], ["N", 0.5, 0.8333, 0.4849], ["N", 0.5, 0.3333, 0.4849], ["N", 0.6667, 0.6667, 0.4849], ["N", 0.8333, 1.0, 0.4849], ["N", 0.6667, 0.1667, 0.4849], ["N", 0.8333, 0.5, 0.4849], ["N", 0.0, 0.8333, 0.4849], ["N", 1.0, 0.3333, 0.4849], ["Ga", 0.1667, 0.6667, 0.4422], ["Ga", 0.3333, 1.0, 0.4422], ["Ga", 0.1667, 0.1667, 0.4422], ["Ga", 0.3333, 0.5, 0.4422], ["Ga", 0.5, 0.8333, 0.4422], ["Ga", 0.5, 0.3333, 0.4422], ["Ga", 0.6667, 0.6667, 0.4422], ["Ga", 0.8333, 1.0, 0.4422], ["Ga", 0.6667, 0.1667, 0.4422], ["Ga", 0.8333, 0.5, 0.4422], ["Ga", 0.0, 0.8333, 0.4422], ["Ga", 1.0, 0.3333, 0.4422], ["N", 0.0, 0.5, 0.4282], ["N", 0.1667, 0.8333, 0.4282], ["N", 0.0, 0.0, 0.4282], ["N", 0.1667, 0.3333, 0.4282], ["N", 0.3333, 0.6667, 0.4282], ["N", 0.3333, 0.1667, 0.4282], ["N", 0.5, 0.5, 0.4282], ["N", 0.6667, 0.8333, 0.4282], ["N", 0.5, 0.0, 0.4282], ["N", 0.6667, 0.3333, 0.4282], ["N", 0.8333, 0.6667, 0.4282], ["N", 0.8333, 0.1667, 0.4282], ["Ga", 0.0, 0.5, 0.3855], ["Ga", 0.1667, 0.8333, 0.3855], ["Ga", 0.0, 0.0, 0.3855], ["Ga", 0.1667, 0.3333, 0.3855], ["Ga", 0.3333, 0.6667, 0.3855], ["Ga", 0.3333, 0.1667, 0.3855], ["Ga", 0.5, 0.5, 0.3855], ["Ga", 0.6667, 0.8333, 0.3855], ["Ga", 0.5, 0.0, 0.3855], ["Ga", 0.6667, 0.3333, 0.3855], ["Ga", 0.8333, 0.6667, 0.3855], ["Ga", 0.8333, 0.1667, 0.3855], ["N", 0.1667, 0.6667, 0.3715], ["N", 0.3333, 1.0, 0.3715], ["N", 0.1667, 0.1667, 0.3715], ["N", 0.3333, 0.5, 0.3715], ["N", 0.5, 0.8333, 0.3715], ["N", 0.5, 0.3333, 0.3715], ["N", 0.6667, 0.6667, 0.3715], ["N", 0.8333, 1.0, 0.3715], ["N", 0.6667, 0.1667, 0.3715], ["N", 0.8333, 0.5, 0.3715], ["N", 0.0, 0.8333, 0.3715], ["N", 1.0, 0.3333, 0.3715], ["H", 0.3333, 1.0, 0.3493], ["H", 0.1667, 0.1667, 0.3493], ["H", 0.3333, 0.5, 0.3493], ["H", 0.5, 0.8333, 0.3493], ["H", 0.6667, 0.6667, 0.3493], ["H", 0.6667, 0.1667, 0.3493], ["H", 0.8333, 0.5, 0.3493], ["H", 0.0, 0.8333, 0.3493], ["H", 1.0, 0.3333, 0.3493], ["Ga", 0.9991, 0.5033, 0.0022], ["Ga", 0.1663, 0.8378, 0.9991], ["Ga", 0.0012, 0.0024, 0.9981], ["Ga", 0.1666, 0.3377, 0.998], ["Ga", 0.3396, 0.6713, 0.9988], ["Ga", 0.3383, 0.174, 0.9997], ["Ga", 0.5084, 0.5056, 0.9969], ["Ga", 0.6714, 0.8386, 0.0003], ["Ga", 0.4959, 0.9987, 0.0033], ["Ga", 0.6691, 0.3321, 0.0008], ["Ga", 0.8336, 0.6678, 0.0031], ["Ga", 0.8381, 0.1697, 0.0022], ["N", 0.1707, 0.6714, 0.0129], ["N", 0.3301, 0.0033, 0.0142], ["N", 0.1693, 0.1727, 0.0126], ["N", 0.3375, 0.5021, 0.0118], ["N", 0.5029, 0.8347, 0.0147], ["N", 0.505, 0.3388, 0.0138], ["N", 0.6674, 0.6699, 0.0145], ["N", 0.8379, 0.0038, 0.0144], ["N", 0.6674, 0.1652, 0.0149], ["N", 0.8318, 0.4994, 0.0154], ["N", 0.0021, 0.8365, 0.0142], ["N", 0.0038, 0.3386, 0.0146], ["Ga", 0.168, 0.6681, 0.0561], ["Ga", 0.3319, 0.0005, 0.0568], ["Ga", 0.1668, 0.1677, 0.0556], ["Ga", 0.3342, 0.4999, 0.0553], ["Ga", 0.5006, 0.8328, 0.0569], ["Ga", 0.5006, 0.3347, 0.0562], ["Ga", 0.6657, 0.6664, 0.0567], ["Ga", 0.8342, 0.9999, 0.0566], ["Ga", 0.667, 0.1668, 0.0572], ["Ga", 0.8326, 0.4995, 0.0574], ["Ga", 0.0009, 0.8347, 0.0565], ["Ga", 0.0013, 0.334, 0.057], ["N", 0.0, 0.5, 0.0706], ["N", 0.1667, 0.8333, 0.0706], ["N", 0.0, 0.0, 0.0706], ["N", 0.1667, 0.3333, 0.0706], ["N", 0.3333, 0.6667, 0.0706], ["N", 0.3333, 0.1667, 0.0706], ["N", 0.5, 0.5, 0.0706], ["N", 0.6667, 0.8333, 0.0706], ["N", 0.5, 0.0, 0.0706], ["N", 0.6667, 0.3333, 0.0706], ["N", 0.8333, 0.6667, 0.0706], ["N", 0.8333, 0.1667, 0.0706], ["Ga", 0.0, 0.5, 0.1133], ["Ga", 0.1667, 0.8333, 0.1133], ["Ga", 0.0, 0.0, 0.1133], ["Ga", 0.1667, 0.3333, 0.1133], ["Ga", 0.3333, 0.6667, 0.1133], ["Ga", 0.3333, 0.1667, 0.1133], ["Ga", 0.5, 0.5, 0.1133], ["Ga", 0.6667, 0.8333, 0.1133], ["Ga", 0.5, 0.0, 0.1133], ["Ga", 0.6667, 0.3333, 0.1133], ["Ga", 0.8333, 0.6667, 0.1133], ["Ga", 0.8333, 0.1667, 0.1133], ["N", 0.1667, 0.6667, 0.1273], ["N", 0.3333, 1.0, 0.1273], ["N", 0.1667, 0.1667, 0.1273], ["N", 0.3333, 0.5, 0.1273], ["N", 0.5, 0.8333, 0.1273], ["N", 0.5, 0.3333, 0.1273], ["N", 0.6667, 0.6667, 0.1273], ["N", 0.8333, 1.0, 0.1273], ["N", 0.6667, 0.1667, 0.1273], ["N", 0.8333, 0.5, 0.1273], ["N", 0.0, 0.8333, 0.1273], ["N", 1.0, 0.3333, 0.1273], ["Ga", 0.1667, 0.6667, 0.17], ["Ga", 0.3333, 1.0, 0.17], ["Ga", 0.1667, 0.1667, 0.17], ["Ga", 0.3333, 0.5, 0.17], ["Ga", 0.5, 0.8333, 0.17], ["Ga", 0.5, 0.3333, 0.17], ["Ga", 0.6667, 0.6667, 0.17], ["Ga", 0.8333, 1.0, 0.17], ["Ga", 0.6667, 0.1667, 0.17], ["Ga", 0.8333, 0.5, 0.17], ["Ga", 0.0, 0.8333, 0.17], ["Ga", 1.0, 0.3333, 0.17], ["N", 0.0, 0.5, 0.184], ["N", 0.1667, 0.8333, 0.184], ["N", 0.0, 0.0, 0.184], ["N", 0.1667, 0.3333, 0.184], ["N", 0.3333, 0.6667, 0.184], ["N", 0.3333, 0.1667, 0.184], ["N", 0.5, 0.5, 0.184], ["N", 0.6667, 0.8333, 0.184], ["N", 0.5, 0.0, 0.184], ["N", 0.6667, 0.3333, 0.184], ["N", 0.8333, 0.6667, 0.184], ["N", 0.8333, 0.1667, 0.184], ["Ga", 0.0, 0.5, 0.2267], ["Ga", 0.1667, 0.8333, 0.2267], ["Ga", 0.0, 0.0, 0.2267], ["Ga", 0.1667, 0.3333, 0.2267], ["Ga", 0.3333, 0.6667, 0.2267], ["Ga", 0.3333, 0.1667, 0.2267], ["Ga", 0.5, 0.5, 0.2267], ["Ga", 0.6667, 0.8333, 0.2267], ["Ga", 0.5, 0.0, 0.2267], ["Ga", 0.6667, 0.3333, 0.2267], ["Ga", 0.8333, 0.6667, 0.2267], ["Ga", 0.8333, 0.1667, 0.2267], ["N", 0.1667, 0.6667, 0.2406], ["N", 0.3333, 1.0, 0.2406], ["N", 0.1667, 0.1667, 0.2406], ["N", 0.3333, 0.5, 0.2406], ["N", 0.5, 0.8333, 0.2406], ["N", 0.5, 0.3333, 0.2406], ["N", 0.6667, 0.6667, 0.2406], ["N", 0.8333, 1.0, 0.2406], ["N", 0.6667, 0.1667, 0.2406], ["N", 0.8333, 0.5, 0.2406], ["N", 0.0, 0.8333, 0.2406], ["N", 1.0, 0.3333, 0.2406], ["H", 0.3333, 1.0, 0.2629], ["H", 0.1667, 0.1667, 0.2629], ["H", 0.3333, 0.5, 0.2629], ["H", 0.5, 0.8333, 0.2629], ["H", 0.6667, 0.6667, 0.2629], ["H", 0.6667, 0.1667, 0.2629], ["H", 0.8333, 0.5, 0.2629], ["H", 0.0, 0.8333, 0.2629], ["H", 1.0, 0.3333, 0.2629], ["O", 0.8214, 0.2272, 0.9091], ["O", 0.3462, 0.1384, 0.7603], ["O", 0.6666, 0.4694, 0.8974], ["O", 0.2936, 0.7947, 0.7052], ["Hf", 0.7019, 0.7049, 0.9369], ["N", 0.5394, 0.5184, 0.955], ["Hf", 0.5059, 0.7044, 0.7728], ["La", 0.0042, 0.2199, 0.8569], ["La", 0.3408, 0.5165, 0.9238], ["N", 0.6806, 0.3685, 0.7073], ["O", 0.3242, 0.6595, 0.6537], ["Hf", 0.6732, 0.5022, 0.675], ["O", 0.2028, 0.9907, 0.7044], ["O", 0.0047, 0.004, 0.651], ["N", 0.8109, 0.4907, 0.8427], ["La", 0.1047, 0.5891, 0.6824], ["Hf", 0.6724, 0.2809, 0.8211], ["O", 0.2345, 0.3146, 0.8283], ["O", 0.2973, 0.9593, 0.9037], ["Hf", 0.94, 0.2067, 0.7051], ["O", 0.087, 0.3981, 0.7167], ["Hf", 0.9415, 0.2714, 0.7783], ["O", 0.3302, 0.9615, 0.8448], ["O", 0.9289, 0.5016, 0.9042], ["O", 0.107, 0.0697, 0.8756], ["O", 0.1521, 0.2291, 0.7661], ["Hf", 0.9845, 0.3606, 0.9359], ["O", 0.8331, 0.647, 0.6516], ["O", 0.0519, 0.9272, 0.7551], ["O", 0.9236, 0.1356, 0.8085], ["Hf", 0.3025, 0.228, 0.7964], ["O", 0.5571, 0.2262, 0.8598], ["O", 0.0648, 0.7278, 0.8665], ["N", 0.8254, 0.3639, 0.7881], ["La", 0.9457, 0.8494, 0.6837], ["O", 0.3817, 0.4791, 0.7822], ["O", 0.1691, 0.043, 0.8138], ["O", 0.1603, 0.8193, 0.6535], ["O", 0.8827, 0.7402, 0.9092], ["Hf", 0.4134, 0.8808, 0.8131], ["O", 0.9633, 0.4585, 0.6496], ["O", 0.3414, 0.7249, 0.8887], ["O", 0.3721, 0.32, 0.9071], ["O", 0.6513, 0.6563, 0.8536], ["O", 0.8311, 0.1713, 0.7418], ["Hf", 0.828, 0.6583, 0.8663], ["Hf", 0.655, 0.1209, 0.9403], ["O", 0.3336, 0.153, 0.6536], ["Hf", 0.7538, 0.3411, 0.884], ["O", 0.4684, 0.8695, 0.7689], ["Hf", 0.3254, 0.9492, 0.6792], ["Hf", 0.309, 0.3028, 0.6716], ["O", 0.8021, 0.171, 0.6753], ["O", 0.9872, 0.6648, 0.7194], ["O", 0.1053, 0.4018, 0.8982], ["La", 0.9128, 0.9039, 0.7934], ["La", 0.7784, 0.5662, 0.7446], ["O", 0.7073, 0.6522, 0.7046], ["Hf", 0.3445, 0.8345, 0.933], ["Hf", 0.2419, 0.4319, 0.7468], ["N", 0.1229, 0.4632, 0.7809], ["Hf", 0.6456, 0.2067, 0.6782], ["O", 0.9682, 0.4993, 0.962], ["Hf", 0.4716, 0.0289, 0.8782], ["Hf", 0.1332, 0.5985, 0.8807], ["O", 0.5707, 0.694, 0.9052], ["Hf", 0.5144, 0.7302, 0.8639], ["La", 0.1677, 0.7946, 0.7517], ["O", 0.3583, 0.5311, 0.8617], ["O", 0.158, 0.6535, 0.9238], ["O", 0.2896, 0.3119, 0.7149], ["O", 0.8422, 0.1894, 0.9619], ["O", 0.9308, 0.8287, 0.8395], ["O", 0.5013, 0.3169, 0.8108], ["O", 0.6517, 0.338, 0.6481], ["O", 0.0957, 0.4915, 0.8408], ["O", 0.6924, 0.8423, 0.9606], ["Hf", 0.1776, 0.1053, 0.7342], ["O", 0.6578, 0.2985, 0.9607], ["O", 0.1633, 0.3216, 0.6531], ["La", 0.1754, 0.072, 0.9266], ["O", 0.6753, 0.8273, 0.6541], ["O", 0.4004, 0.6178, 0.7344], ["O", 0.5761, 0.2017, 0.9109], ["O", 0.2055, 0.7469, 0.8034], ["La", 0.5054, 0.7092, 0.6843], ["La", 0.5723, 0.1378, 0.7522], ["N", 0.4853, 0.4797, 0.6582], ["N", 0.4455, 0.7079, 0.8163], ["O", 0.0012, 0.0731, 0.7111], ["O", 0.7964, 0.2424, 0.851], ["O", 0.5551, 0.0917, 0.8023], ["O", 0.5416, 0.9235, 0.852], ["O", 0.6981, 0.7455, 0.7702], ["O", 0.5417, 0.9548, 0.9123], ["O", 0.5009, 0.0229, 0.6521], ["O", 0.3621, 0.6933, 0.9587], ["Hf", 0.5262, 0.3433, 0.935], ["O", 0.3626, 0.1984, 0.9595], ["La", 0.4797, 0.4032, 0.8599], ["Hf", 0.9802, 0.5515, 0.8096], ["Hf", 0.1369, 0.9372, 0.852], ["O", 0.4786, 0.9895, 0.9632], ["O", 0.1459, 0.3591, 0.9573], ["O", 0.9446, 0.6709, 0.7831], ["O", 0.4994, 0.0729, 0.7065], ["Hf", 0.268, 0.5088, 0.8175], ["Hf", 0.9854, 0.6661, 0.9364], ["O", 0.8389, 0.6629, 0.9629], ["O", 0.1617, 0.8333, 0.9574], ["O", 0.0139, 0.0066, 0.959]]}, "definitions": "The barrier for holes is the channel's valence edge less the insulator's, and that for electrons is the insulator's conduction edge less the channel's. By our own rule, the glass's valence edge passes over one filled level for every 20 anions, which in oxides usually puts it 0.2 to 0.7 eV under the highest, and with nitrogen can put it further. Its conduction edge passes over up to as many empty levels that are spread over fewer than ten atoms.", "run_times": ["r²SCAN and HSE06 on the channel's crystal (4 atoms): 11 s on 16 vCPUs (Intel Xeon).", "melt, quench and vibrations of the glass with PET-MAD, 6 runs (94 atoms): 1,290 to 2,328 s each on 4 vCPUs (AMD EPYC, Intel Xeon).", "r²SCAN relaxation of the glass in the DFT code, 6 runs (94 atoms): 141 to 1,200 s each on 16 vCPUs (AMD EPYC, Intel Xeon).", "levels of the glass in the DFT code, once with HSE06 and twice with dielectric-dependent PBE0, 6 runs (94 atoms): 397 to 1,052 s each on 16 vCPUs (AMD EPYC, Intel Xeon).", "melt and quench of the insulator on the channel with PET-MAD, 10 runs (279 atoms): 992 to 2,519 s each on 16 vCPUs (AMD EPYC, Intel Xeon).", "r²SCAN relaxation of the stack in the DFT code, 10 runs (369 atoms): 475 to 1,015 s each on 16 vCPUs (AMD EPYC, Intel Xeon)."]}